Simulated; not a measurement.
{"fragment": "H2", "formula": "H2", "covered_by": "cymene*, 1 in the cell, or 0.6 a nm²", "abbreviations": {"cymene": "p-cymene, C10H14"}, "face": "Ru(0001)", "about": "Part of a network of reactions for the thermal atomic layer deposition of Ru on itself. The slab was cut from the crystal at rev-vdW-DF2's lattice (a = 2.711, c = 4.276 Å), and is 6.4 Å thick, with its lowest 50% of atoms held. In rev-vdW-DF2's tests of this slab with Cl, CO and an adatom, a finer k-mesh than the energies' moved an energy of adsorption by up to 0.01 eV (0.5%), a wider cell (where the site was the same) by 0.01 eV (0.6%), and more held layers by 0.07 eV (3.3%), where the percentages are of those energies' mean size.", "method": "Plane-wave PAW DFT in our DFT code. rev-vdW-DF2 made the structures and vibrations, from starts that learned potentials proposed, and r²SCAN+rVV10, optB88-vdW and RPBE are single points on those structures. optB88-vdW is close kin to rev-vdW-DF2, so their agreement shows little. RPBE has no dispersion, so it binds large fragments too weakly, to the slab and to each other. A star marks what is adsorbed. Energies are electronic, with no zero-point energy unless they say so. PET-MAD ran with D3 dispersion. The slab is Ru100, with its lowest 50 atoms held, in a cell of 1.59 nm² by 25 Å, with a dipole correction. Its k-mesh is 2×2 shifted for structures and 3×3 shifted for energies, which are extrapolated from a Gaussian smearing of 0.2 eV. Each energy had a search for lower electronic states. rev-vdW-DF2's also tested for a magnet, and the other methods have spin only where it found one. In a bond or a structure the slab's atoms are marked (s) and the layer's (l), and z is from the slab's highest atom under the layer alone. Atoms count as bonded within 1.22 times the sum of their covalent radii plus 0.1 Å, and hollows of different stacking aren't told apart. Wavenumbers are with the slab held still, so by the reduced mass the stretch of a bond to one of its atoms is too low, by up to about half where that atom is much the lighter. The layer is held still too, so the stretch of a heavy atom's bond to one of its light atoms can be several times too low. The layer's copies are spectators, and whatever the equation names is added to them. Every structure has that same count, which stay whole on the slab but are arranged anew, and its energy is taken against the layer alone, as its own search arranged it, which needn't be the lowest way. What is added can squeeze the spectators into the rest of a small cell, which can cost more than on a wide face at this coverage. Only a metal atom that is added, bare or in a complex, may bond to spectators, and not if one of its ligands is their like. Any other bond to one counts as another species, and so as another step. Whether such a layer would form, or last at a process's temperature, isn't tested here.", "the_layer_alone_in_rev-vdW-DF2": {"copies_by_their_bonds": {"C to 1 Ru (×5); H to 1 Ru": 1}}, "known_errors": ["Against 9 binding energies of H, O and small molecules on Ru, Rh and Ir, derived from measurements, the mean absolute error was 0.33 eV (29% of the mean size) in rev-vdW-DF2, 0.49 (43%) in r²SCAN+rVV10, 0.33 (29%) in optB88-vdW and 0.29 (25%) in RPBE. In rev-vdW-DF2, all of them were too strong. RPBE's error is mostly that of NH₃ and two alkanes, which it binds too weakly or not at all. In rev-vdW-DF2, 7 differences between them of over 0.2 eV (0.61 on average) were 25% off, and 100% had the right sign. So rev-vdW-DF2 missed our pass mark (0.2 eV and 25%, with differences under 50% off and 85% right in sign). Trends between faces are barely tested. No measured case had a halogen, a precursor or a large ligand, or was on Mo or a compound.", "That check is of clean faces. Among spectators only two values were checked, water's binding among O on Ru and CO's barrier to burning among O on Rh (with 0.44 of a layer, against the measured 0.5), and the mean absolute error was 0.18 eV (20% of the mean size) in rev-vdW-DF2, 0.33 (37%) in r²SCAN+rVV10, 0.18 (21%) in optB88-vdW and 0.27 (30%) in RPBE. These are too few for a pass.", "A lower arrangement may exist. A fragment that is no step's reactant has seldom had such a start.", "Of 161 random states and tops on covered faces, a search twice as long from another seed found one lower by over 0.1 eV for 29 (18%), by 1.12 eV at most, and only a higher one for 25. It found one for 1 of the 2 that had none.", "In 14 random cases with no spin in the narrower cells, VASP's r²SCAN+rVV10 gave the saddles' heights over their two ends within 0.008 eV of this program's on average (1.0% of their mean size), and 0.04 eV at worst."], "search": "The learned potential PET-MAD relaxed 56 starts, and then 32 changes to the lowest. The starts brought the free molecule down onto the layer or into a hole in it, or took its poses from the clean face, so a lower form may lie behind a barrier. Some were set aside, as it left the surface (2 starts). Another learned potential relaxed the lowest again. DFT relaxed 5 of the proposed structures.", "reaction": "H2(g) → H2*", "its_energy_eV": {"covered": {"rev-vdW-DF2": -0.48, "r²SCAN+rVV10": -0.64, "optB88-vdW": -0.4, "RPBE": -0.24, "range": "0.40 eV, 91% of their mean size (0.24 eV without RPBE)", "signs": "agree"}, "clean": {"rev-vdW-DF2": -0.52, "r²SCAN+rVV10": -0.69, "optB88-vdW": -0.44, "RPBE": -0.28}}, "rise_from_the_clean_face_eV": {"rev-vdW-DF2": 0.04, "r²SCAN+rVV10": 0.05, "optB88-vdW": 0.04, "RPBE": 0.04, "range": "0.01 eV, of values near zero (0.01 eV without RPBE)", "signs": "agree"}, "in_rev-vdW-DF2": {"bonded": "H to 1 Ru (×2)", "bonded_on_the_clean_face": "H to 1 Ru (×2)", "bonds_to_the_slab_Å": {"H1–Ru(s)": [1.73], "H2–Ru(s)": [1.73]}, "own_bonds_Å": {"H1–H2": 0.94}, "bader_charge_e": -0.08, "bader_charges_e": {"H1": -0.04, "H2": -0.04}, "work_function_eV": {"the_layer_alone": 4.25, "with_it": 4.17}, "wavenumbers_cm-1": "173 278 325 823 1750 2165", "to_the_nearest_spectators_Å": ["H1–H(l) 4.26"], "structure_Å": "H1 0.00 0.00 1.68; H2 -0.47 -0.81 1.68; Ru(s) -0.23 -0.41 0.02; H(l) 1.83 3.75 2.53"}, "notes": ["Some of the clean face's values are from a cell of another width."], "doubts": ["Some of these results are doubtful; see the notes after them."], "notes_on_the_results": {"doubts": ["On PET-MAD 9 of 40 starts of H2* on the clean face broke up, so it may split as it lands. Its state is only the lowest that stayed whole."]}, "run_times": ["a search for a fragment's layers with the learned potential PET-MAD (244 atoms): 3,726 s on 16 vCPUs (AMD EPYC).", "anneals by molecular dynamics, and relaxations with a learned potential, and not DFT (124 atoms): 136 s on one shared H100.", "relaxations with a learned potential, and not DFT, 2 runs (124 to 126 atoms): 2 s each on one shared H100.", "rev-vdW-DF2 relaxation of a slab in our DFT code, 10 runs (124 to 126 atoms): 252 to 2,438 s each on 16 vCPUs (AMD EPYC, Intel Xeon).", "a run of our DFT code that needed more memory (124 atoms): 637 s on 16 vCPUs (AMD EPYC).", "rev-vdW-DF2 single point on a slab in our DFT code, with a search for lower electronic states (124 atoms): 344 s on 32 vCPUs (AMD EPYC).", "a search for a fragment's poses with the learned potential PET-MAD (102 atoms): 235 s on 16 vCPUs (AMD EPYC).", "a search for a fragment's poses among spectators with the learned potential PET-MAD (126 atoms): 898 s on 16 vCPUs (AMD EPYC).", "r²SCAN+rVV10 single point on a slab in our DFT code, with a search for lower electronic states, 4 runs (124 to 126 atoms): 345 to 2,105 s each on 16 vCPUs (AMD EPYC, Intel Xeon).", "optB88-vdW single point on a slab in our DFT code, with a search for lower electronic states, 4 runs (124 to 126 atoms): 95 to 362 s each on 16 vCPUs (AMD EPYC, Intel Xeon).", "RPBE single point on a slab in our DFT code, with a search for lower electronic states, 4 runs (124 to 126 atoms): 77 to 178 s each on 16 vCPUs (AMD EPYC, Intel Xeon).", "rev-vdW-DF2 single point on a slab in our DFT code, with a search for lower electronic states, 5 runs (124 to 126 atoms): 85 to 2,682 s each on 16 vCPUs (AMD EPYC, Intel Xeon).", "rev-vdW-DF2 force constants of an adsorbate by finite differences in our DFT code (126 atoms): 834 s on 16 vCPUs (Intel Xeon).", "rev-vdW-DF2 relaxation with a molecule's height held in our DFT code, with the learned potential PET-MAD choosing the steps, 2 runs (126 atoms): 310 to 528 s each on 16 vCPUs (AMD EPYC, Intel Xeon)."]}